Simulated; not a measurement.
{"formula": "AgCuAl2Te4", "space_group": "I-42m", "property": "orbital make-up of the electronic states", "method": {"name": "r²SCAN+rVV10, with Löwdin's projections of the states", "program": "our DFT code", "known_error": "In our tests on 61 crystals, our DFT code and VASP agreed within 0.05 eV on a centre and 1 point on a share nine times in ten, but another choice of orbitals often changes a share by 10 to 60% of itself, and typically moves a centre by 0.1 eV, or by 0.3 for an early metal's d and 0.7 for a metal's p."}, "notes": ["Our DFT code projects the states on free atoms' orbitals, made orthogonal by Löwdin's method, and our own script averages over energy, so counts and shares are approximate.", "A shell's centre is the mean energy of the middle 80% of its filled states, over all its element's atoms, and its marks are the means around their 10% and 90% points. Its count includes its share of the bonds, so a formally empty shell has one too.", "Energies are from the valence-band top, and states are counted down to −12 eV, or −17 for Al 3p, Te 5s and Te 5p. A shell may have gaps between its marks, so its centre is a mean and needn't be a level. Weight in a distant band can pull a mark far out, and the centre too.", "The shares of the highest filled and the lowest empty state are means over any states that are degenerate with them. Those within 0.3 eV can differ, since a flatter band nearby can outweigh that state.", "These states are calculated without spin–orbit coupling, which would split Te 5p.", "The remaining notes are on the crystal's structure and ground state.", "r²SCAN+rVV10 puts Cu's and Ag's filled d levels too high, so such a compound's gap is typically 0.6 to 1.1 eV too narrow, and can close.", "With spin–orbit coupling a gap in r²SCAN+rVV10 is usually too narrow, so it needn't be nearer the real one than the gap without."], "caution": "Some of these results are doubtful; see the notes after them.", "structure": {"cell": {"a": 6.072, "c": 12.382}, "sites": [["Ag", "2a", 0, 0, 0], ["Cu", "2b", 0, 0, 0.5], ["Al", "4d", 0, 0.5, 0.25], ["Te", "8i", 0.2368, 0.2368, 0.3747]], "relaxed_in": "r²SCAN+rVV10", "starting_structure": "a calculated one from the Alexandria database"}, "values": {"filled_shells": {"Ag 4d": {"electrons_per_atom": 9.9, "centre_eV": -4.15, "lower_mark_eV": -4.9, "upper_mark_eV": -2.4}, "Cu 3d": {"electrons_per_atom": 9.8, "centre_eV": -2.09, "lower_mark_eV": -3.4, "upper_mark_eV": -0.9}, "Al 3p": {"electrons_per_atom": 1.8, "centre_eV": null, "lower_mark_eV": null, "upper_mark_eV": -2.0}, "Te 5s": {"electrons_per_atom": 1.7, "centre_eV": -11.76, "lower_mark_eV": -12.3, "upper_mark_eV": -8.4}, "Te 5p": {"electrons_per_atom": 4.5, "centre_eV": -3.22, "lower_mark_eV": -5.6, "upper_mark_eV": -0.8}}, "shares_within_0.3_eV_of_the_valence_band_top_percent": {"Te 5p": 68, "Cu 3d": 21, "Ag 4d": 6, "Al 3p": 1, "the rest": 3}, "shares_within_0.3_eV_of_the_conduction_band_bottom_percent": {"Te 5p": 20, "Te 5s": 15, "Al 3p": 13, "Cu 3d": 1, "Ag 4d": 1, "the rest": 49}, "shares_of_the_highest_filled_state_percent": {"Te 5p": 71, "Cu 3d": 20, "Ag 4d": 7, "the rest": 2}, "shares_of_the_lowest_empty_state_percent": {"Te 5s": 21, "Te 5p": 17, "Cu 3d": 1, "Ag 4d": 1, "the rest": 60}}, "ground_state": {"method": "r²SCAN+rVV10", "program": "our DFT code", "energy_above_hull_meV_per_atom": 22, "magnetic_order": "none"}, "notes_on_the_results": {"notes": ["Part of Al 3p lies far down, among the s bands, which pull its lower mark down to −11.8 eV, and can pull its centre too, which comes out at −5.35 eV, so neither is given as a value.", "The rest of the states lies in shells that aren't named, such as most elements' outer s, or in no orbital, as between the atoms. At the conduction-band bottom it is so large that the named shells are a poor description. Most metals' empty p shells aren't projected on, so their neighbours' counts and shares take in part of that weight."]}, "run_times": {"this_property": ["Our DFT code, r²SCAN+rVV10 single point with density of states (8 atoms, 5×5×5 k-mesh, 10×10×10 k-mesh for the density of states): 18 s on 16 vCPUs (AMD EPYC)."]}}